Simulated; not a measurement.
{"subject": "Segregation of Si in place of Ti to the coincidence interface of C54 TiSi2(001) with N-terminated TiN(111)", "series": ["Guests in place of Ti at the coincidence interface of C54 TiSi2(001) with N-terminated TiN(111), in which the guest changes", "Si in place of Ti at the interfaces of TiSi2 (C54), in which the other material or the faces that meet changes"], "method": "Plane-wave PAW r²SCAN, at a cutoff of 510 eV, with no spin–orbit coupling, zero-point energy or entropy. The periodic cell has 253 sites and one guest for every 1.38 nm² of the interface, 12.6 Å from its images. Its size is fixed, and its second interface, whose atoms are held, is 11.9 Å away across the TiSi2. The learned potential PET-MAD proposed forms at the interface from 65 starts. r²SCAN relaxed 8 of those forms, mostly the likeliest to be lowest. The perfect crystal, in a cell of 96 sites, was searched likewise. A guest beside a vacancy wasn't tried, and a large one may lie lower there. Nor was it tried on the sites of the TiN or inside that, where it may lie lower. Relaxations ran to 0.015 eV/Å, looser than the program's default, on 4 k-points with a Gaussian smearing of 0.25 eV. Each energy is a single point on 21 k-points, at a smearing of 0.15 eV, with a search for lower electronic states, extrapolated to no smearing. In those the program solves a few k-points and interpolates to the rest, which isn't its default, and the search's trials take a coarser mesh. The other cells' meshes are about as dense. The other methods are such single points on r²SCAN's lowest structures, scaled to their own volume of TiSi2: PBEsol (480 eV, lengths × 0.996) and RPBE (480 eV, lengths × 1.0114). Neighbours are an element's atoms up to 1.25 times as far as its nearest. A Bader charge is left out where the program warned that the basins are ill-defined. A segregation energy is a form's energy less that of the guest's lowest form in the perfect crystal, so a negative one means that the interface binds it. Whether the guest would dissolve or precipitate isn't tested.", "known_errors": "In our tests on 6 cases at interfaces, twice the area moved the lowest segregation energy by 0.04 eV on average (8% of the mean size, and at most 0.11 eV), and the change in the work of separation by 0.07 eV on average (8% of the mean size, and at most 0.18 eV). Harder searches on other potentials found a form over 0.05 eV lower, in the bulk or at the interface, in none of 20 random cases, and on the faces in 4 of 20. None of those tests had a compound wire or SiO2. ", "lab_check": "Too few measurements could be compared to pass or fail our segregation energies at interfaces. Against the only one, a loosely measured enthalpy at Al's interface with Al₂O₃, r²SCAN bound the guest too weakly, by 57% of the measured size.", "clean_interface": {"method": "r²SCAN", "surface_cells_of_wire_and_partner": [7, 19], "angle_between_their_shortest_lattice_vectors_deg": 4.2, "wire_strain_percent": 0, "partner_principal_strains_percent": [-3.1, -3.6], "wire_thickness_A": 11.9, "partner_thickness_A": 9.1, "wire_atoms_in_a_full_layer": 21, "wire_atoms_added_at_the_interface": -6, "wires_outer_layers": [{"atoms": 15, "spacing_from_the_partners_first_layer_A": 1.25}], "pairs_across_the_interface": {"Si-N": {"shortest_A": 1.71, "within_2.18_A": {"pairs_per_nm2": 8.7, "mean_A": 1.79}}, "Si-Ti": {"shortest_A": 2.63, "within_3.25_A": {"pairs_per_nm2": 7.3, "mean_A": 2.9}}, "Ti-N": {"shortest_A": 1.96, "within_2.77_A": {"pairs_per_nm2": 17.4, "mean_A": 2.04}}, "Ti-Ti": {"shortest_A": 2.81, "within_3.84_A": {"pairs_per_nm2": 17.4, "mean_A": 2.94}}}, "parted_face": "The faces keep the interface's own arrangement or number of atoms, so they aren't both perfect.", "work_of_adhesion_against_a_perfect_face_J_m2": 3.46, "work_of_parting_one_layer_within_the_wire_J_m2": 2.88, "doubts": ["Some of these results are doubtful; see the notes after them."], "found_by": "learned potentials' searches over translations and the number of the wire's formula units, with the lowest forms relaxed in r²SCAN. The orientation and termination were chosen, and the interface was kept sharp.", "antisites": "The clean interface already has Ti on a site of the crystal's Si (0.5 Å from the plane) and Si on sites of the crystal's Ti (2.7 to 3.0 Å from the plane). Sites here are named by their atoms in the clean cell. So a guest or vacancy in such an atom's place is really on the other sublattice, and its binding includes that antisite's removal, while the other element in its place restores the crystal's order.", "notes_on_the_results": {"doubts": ["At this strain the bare N-terminated face is metastable. "]}}, "in_the_perfect_crystal": [{"form": "in place of Ti", "r²SCAN": {"site_without_the_guest": {"neighbours": "10 Si at a mean 2.67 Å and 4 Ti at a mean 3.19 Å", "Voronoi_volume_A3": 14.0}, "guest_off_that_site_A": 0.53, "guest_to_neighbours_A": {"Si": [2.45, 2.5, 2.5, 2.65, 2.67, 2.7, 2.74], "Ti": [2.82, 2.85]}, "guest_Voronoi_volume_A3": 14.7, "largest_move_of_the_host_A": 0.26, "guest_Bader_charge_e": -0.05}}], "at_the_interface": [{"form": "in place of Ti, 0.6 Å from the plane", "such_places_per_nm2": 0.73, "r²SCAN": {"site_without_the_guest": {"neighbours": "3 N at a mean 2.04 Å and 6 Si at a mean 2.90 Å", "Voronoi_volume_A3": 12.9}, "guest_off_that_site_A": 0.34, "guest_to_neighbours_A": {"N": [1.79, 1.79, 1.8], "Si": [2.41, 2.83, 3.0]}, "guest_Voronoi_volume_A3": 11.2, "largest_move_of_the_host_A": 0.34, "guest_Bader_charge_e": 2.12, "segregation_energy_eV": -1.94}}, {"form": "off its site, 1.0 Å from the plane, with one Ti site left empty 2.2 Å away", "such_places_per_nm2": 0.73, "r²SCAN": {"site_without_the_guest": {"neighbours": "10 Si at a mean 2.63 Å and 2 Ti at a mean 3.21 Å", "Voronoi_volume_A3": 13.9}, "guest_off_that_site_A": 2.16, "guest_to_neighbours_A": {"N": [1.75], "Si": [2.27, 2.34, 2.36]}, "guest_Voronoi_volume_A3": 14.3, "largest_move_of_the_host_A": 1.32, "segregation_energy_eV": -1.79}}, {"form": "in place of Ti, 0.6 Å from the plane", "such_places_per_nm2": 0.73, "r²SCAN": {"site_without_the_guest": {"neighbours": "3 N at a mean 2.02 Å and 4 Si at a mean 2.90 Å", "Voronoi_volume_A3": 13.0}, "guest_off_that_site_A": 0.71, "guest_to_neighbours_A": {"N": [1.82, 1.83], "Si": [2.38, 2.51, 2.77, 2.87]}, "guest_Voronoi_volume_A3": 12.2, "largest_move_of_the_host_A": 0.37, "guest_Bader_charge_e": 1.37, "segregation_energy_eV": -1.77}}, {"form": "in place of Ti, 0.5 Å from the plane (the tightest site)", "such_places_per_nm2": 0.73, "r²SCAN": {"site_without_the_guest": {"neighbours": "3 N at a mean 2.03 Å and 4 Si at a mean 2.74 Å", "Voronoi_volume_A3": 12.3}, "guest_to_neighbours_A": {"N": [1.83, 1.87, 1.9]}, "guest_Voronoi_volume_A3": 11.5, "largest_move_of_the_host_A": 0.63, "guest_Bader_charge_e": 1.8, "segregation_energy_eV": -1.76}}, {"form": "in place of Ti, 0.5 Å from the plane", "such_places_per_nm2": 0.73, "r²SCAN": {"site_without_the_guest": {"neighbours": "3 N at a mean 2.02 Å and 3 Si at a mean 2.73 Å", "Voronoi_volume_A3": 12.8}, "guest_to_neighbours_A": {"N": [1.78, 1.8, 1.84], "Si": [2.38, 2.76]}, "guest_Voronoi_volume_A3": 11.2, "largest_move_of_the_host_A": 0.41, "guest_Bader_charge_e": 2.0, "segregation_energy_eV": -1.74}}, {"form": "in place of Ti, 0.5 Å from the plane", "such_places_per_nm2": 0.73, "r²SCAN": {"site_without_the_guest": {"neighbours": "3 N at a mean 2.04 Å and 4 Si at a mean 2.77 Å", "Voronoi_volume_A3": 12.6}, "guest_off_that_site_A": 0.7, "guest_to_neighbours_A": {"N": [1.75, 1.82]}, "guest_Voronoi_volume_A3": 11.8, "largest_move_of_the_host_A": 0.22, "guest_Bader_charge_e": 1.46, "segregation_energy_eV": -1.72}}, {"form": "in place of Ti, 2.5 Å from the plane (the roomiest site)", "such_places_per_nm2": 0.73, "r²SCAN": {"site_without_the_guest": {"neighbours": "9 Si at a mean 2.65 Å and 6 Ti at a mean 3.48 Å", "Voronoi_volume_A3": 14.7}, "guest_off_that_site_A": 0.87, "guest_to_neighbours_A": {"Si": [2.37, 2.44, 2.47, 2.52, 2.68, 2.85, 2.91], "Ti": [2.75, 2.81]}, "guest_Voronoi_volume_A3": 14.8, "largest_move_of_the_host_A": 0.54, "guest_Bader_charge_e": -0.21, "segregation_energy_eV": -1.1}}], "lowest_form": {"segregation_energy_eV": {"r²SCAN": -1.94, "PBEsol": -1.72, "RPBE": -1.76}, "agreement": "The methods agree on the sign. In r²SCAN, PBEsol and RPBE the interface binds the guest. They span 0.22 eV, or 11% of the largest."}, "cohesion": {"method": "The cell is parted between its two materials by 13 Å of vacuum, with a dipole correction, and relaxed. The change in the work of separation is the guest's energy on the faces less that in its lowest form at the interface (Rice and Wang's measure), so a positive one strengthens it and a negative one embrittles it. This is ideal brittle parting, with no plasticity, and it matters only as far as the guest gathers there. r²SCAN relaxed 2 of the potential's forms on the faces. The two materials stay joined at the cell's second interface.", "lab_check": "This sort missed its lab check, of the sign of a guest's effect on adhesion. With the guest in the lowest form that counted on either face, r²SCAN (in some cases r²SCAN+rVV10) had the right sign in 12 of 13 cases where it lowers a measured adhesion, and in 6 of 11 where it raises one (3 of 11 before we found values on oxides' faces unsound, and stopped counting them). With the guest kept on the wire's face those were 9 of 13 and 9 of 11. Most of the measurements are loose, and a bare face can be far more reactive than a real one.", "doubts": ["Some of these results are doubtful; see the notes after them."], "with_the_guest_on_the_face_of_the_wire": {"form": "in place of Ti, 1.0 Å beneath the outermost plane of the face of TiSi2, though open to the vacuum", "r²SCAN": {"site_without_the_guest": {"neighbours": "6 Si at a mean 2.67 Å and 4 Ti at a mean 3.02 Å"}, "guest_off_that_site_A": 0.53, "guest_to_neighbours_A": {"Si": [2.32, 2.38, 2.63], "Ti": [2.56, 2.77, 2.78]}, "largest_move_of_the_host_A": 0.92, "guest_Bader_charge_e": -0.52, "change_in_work_function_eV": 0.05, "segregation_energy_eV": -4.07}, "change_in_work_of_separation_eV_per_guest": {"r²SCAN": -2.13, "PBEsol": -2.14, "RPBE": -2.0}}, "with_the_guest_on_the_face_of_the_other_material": {"form": "1.0 Å beyond the outermost plane of the face of TiN, with one Ti site left empty on the other face", "r²SCAN": {"site_without_the_guest": {"neighbours": "7 Si at a mean 2.72 Å and 3 Ti at a mean 2.94 Å"}, "guest_to_neighbours_A": {"N": [1.82, 1.82, 1.82]}, "largest_move_of_the_host_A": 1.21, "guest_Bader_charge_e": 2.08, "change_in_work_function_eV": -0.63}}, "notes_on_the_results": {"doubts": ["A form that counts on the faces moves three or more of the host's atoms by over 0.6 Å in this narrow cell, so its energy may depend on the coverage. ", "Relaxed again without the guest, the host of the form on the TiN ends in another form, 0.28 eV below the clean parted cell in r²SCAN. The guest's energies there count from that host, whose final single point has forces of up to 0.32 eV/Å. If it takes that form only once the guest has gone, they're too high by as much.", "In r²SCAN and RPBE, on the faces, the cell without the guest is magnetic, which may be an artefact.", "The clean TiSi2 parts more easily within itself, so this isn't where the joint would break, and its own atoms may also gain by staying on the other face.", "So its faces are metastable, and the value of a guest that disturbs them is unsure by up to about 3.9 eV."]}}, "structure": {"about": "The lowest form at the interface, relaxed in r²SCAN, in Å, from the guest outwards. The interface is normal to z.", "cell": [[11.873, 4.132, 0.0], [2.315, 12.397, 0.0], [0.306, 0.094, 21.004]], "atoms": "Si 0.00 0.00 0.00; N -1.39 -0.74 0.86; N 0.06 1.58 0.85; N 1.37 -0.80 0.84; Si 0.37 -0.75 -2.26; Ti -1.41 1.03 2.17; Ti 1.51 0.85 2.19; Ti -0.15 -1.65 2.29; Si -1.62 -2.32 0.01; Ti 1.46 2.55 -0.28; Si 2.82 -0.99 -0.28; Si -1.89 0.53 -2.40; Si -2.55 2.00 -0.71; N -0.05 0.07 3.40; N -0.41 -3.24 0.98; N 2.89 1.58 0.91; Si 0.40 1.95 -2.80; N -2.78 1.93 0.99; Ti -1.94 -2.18 -2.44; Ti 2.64 -1.83 2.23; Ti 0.17 3.40 2.10; Ti -3.13 -1.35 2.17; Si 0.41 -3.35 -2.32; Si 2.12 -3.51 -0.65; N 4.03 -1.08 0.97; Si 3.53 0.68 -2.36; Ti 2.82 -2.02 -2.55; N 2.50 -3.48 1.04; N 2.80 -0.13 3.42; N -3.12 -3.01 0.91; Si -1.05 4.26 -0.75; N 1.17 -2.58 3.44; N -1.70 -2.31 3.44; N 1.54 2.50 3.39; N -2.94 0.28 3.40; N 1.67 4.10 0.89; N -1.36 2.69 3.37; N -4.42 -0.45 0.92; N -1.24 4.34 0.98; Si 0.41 0.48 -4.66; Si -4.05 -0.56 -2.34; Ti 4.30 0.62 2.07; Ti 1.00 -4.26 2.11; Ti 4.39 2.18 -0.27; Si 2.96 3.13 -2.36; Ti -0.41 -4.91 -0.34; Ti 1.27 -0.87 4.70; Ti -1.87 -4.00 2.24; Ti -1.58 -0.65 4.65; Ti 0.01 1.73 4.65; Ti -4.31 1.20 2.15; Ti 3.10 3.25 2.13; Si -2.30 3.55 -2.64; Ti -2.73 3.62 2.11; Si -1.87 -0.73 -4.61; Ti -4.55 -2.11 -0.23; Ti 0.51 -2.10 -4.55; Ti -1.89 1.99 -4.59; Ti -4.36 2.05 -2.54; Si 2.94 -0.73 -4.68; Si 0.78 5.24 -1.92; Ti 2.90 1.55 4.66; Ti -0.32 -3.27 4.70; Ti 2.82 1.97 -4.61; Si -1.97 -4.82 -2.46; Ti -2.88 1.95 4.60; Ti 3.09 4.90 -0.41; Ti -3.30 -4.78 -0.24; Si 0.51 3.51 -4.60; Si -4.89 3.18 -0.38; Si 5.26 -1.10 -2.34; N 4.04 -2.76 3.38; N 4.40 2.27 3.39; N -1.95 -5.60 0.94; N 5.80 1.33 0.88; N -0.47 -4.95 3.41; N -4.59 -2.09 3.37; Si -4.20 -3.66 -2.41; N 4.56 3.95 0.78; Si -1.89 -3.54 -4.59; N 0.24 5.07 3.40; N 1.41 0.80 5.89; Si 3.14 -4.69 -2.36; N -4.24 2.90 3.36; N -0.20 -1.60 5.93; N -1.48 1.02 5.89; Ti 3.89 -4.43 2.17; Ti 4.14 -1.09 4.61; Ti 2.53 -3.47 4.64; Ti 1.68 5.77 2.06; Si -4.36 0.58 -4.61; Ti -3.20 -3.03 4.65; Ti -4.76 -3.77 2.09; Ti 1.63 4.14 4.64; Ti -1.26 4.35 4.61; Ti -4.47 -0.43 4.67; Si 2.89 -3.47 -4.68; Ti -4.31 -2.13 -4.53; Si 0.67 -4.65 -4.71; Si 5.84 2.10 -2.44; N -3.36 -4.71 3.40; N 3.13 4.89 3.38; N 2.67 -1.83 5.90; N -3.08 -1.37 5.90; N 0.13 3.44 5.88; Si 5.13 0.62 -4.59; Si -0.68 1.31 -6.75; Si -0.76 -1.46 -6.74; Ti 5.89 3.03 2.16; Ti 1.68 -0.08 -6.78; Si -1.93 4.80 -4.71; Si 2.76 4.62 -4.58; Ti -0.06 0.08 7.16; Si -4.24 3.42 -4.72; N 4.28 0.61 5.85; N 3.22 6.52 0.86; N 1.03 -4.21 5.93; Si 4.97 4.83 -2.44; N 3.01 3.22 5.91; N -1.85 -3.98 5.93; Si 1.62 2.66 -6.69; N -4.87 -5.51 0.87; Ti -3.10 -0.06 -6.73; N -2.77 3.63 5.85; N -4.39 1.23 5.88; Ti 5.78 1.34 4.61; Ti 4.58 5.62 2.03; Si 1.74 -2.79 -6.79; Si 2.97 6.36 -2.79; Ti -3.43 -6.39 2.14; Ti 4.52 3.94 4.66; Ti -1.96 -5.65 4.70; Ti 2.79 -0.17 7.11; Ti 1.50 2.46 7.14; Ti -1.71 -2.29 7.16; Si 5.21 3.39 -4.56; Ti -2.98 0.32 7.10; Ti 1.19 -2.55 7.20; Ti -1.39 2.71 7.11; Ti 6.20 4.66 -0.24; Si -3.04 -2.79 -6.74; Ti -0.70 4.05 -6.75; Si -4.19 -4.86 -4.63; Si -3.10 2.66 -6.79; Ti -1.83 -6.30 -4.51; Ti -0.69 -4.17 -6.75; Si 4.09 1.32 -6.78; Ti -4.27 -6.34 -2.52; Si 4.01 -1.42 -6.86; N 6.00 4.67 3.38; N -6.23 -4.48 3.37; N 0.01 1.74 8.20; N -4.72 -3.75 5.85; N 1.74 5.80 5.93; N 1.36 -0.93 8.39; N -1.59 -0.54 8.41; Si -5.56 -6.56 -0.39; Ti -4.83 -5.46 4.60; Ti 4.07 -2.78 7.07; Ti 3.24 6.51 4.68; Ti 4.38 2.24 7.16; Ti -0.49 -4.91 7.20; Ti -4.62 -2.07 7.13; Ti -4.24 2.91 7.09; Ti 0.20 5.09 7.17; Si 1.71 5.49 -6.66; Si -5.51 -1.46 -6.73; Ti 4.03 4.09 -6.71; N 2.89 1.45 8.23; N 5.88 2.99 5.89; N -2.87 1.99 8.18; N 6.22 6.35 0.89; Ti -0.69 -0.08 -8.95; Ti 4.08 -4.16 -6.84; N -0.30 -3.15 8.46; Ti -6.39 -6.10 2.11; Si 1.76 1.37 -8.82; Ti -3.37 -4.66 7.17; Ti 3.07 4.87 7.21; Si 1.64 -1.51 -8.95; Si -0.73 2.62 -8.85; N 4.73 7.24 3.37; Ti 5.20 6.20 -4.56; N -4.97 -7.10 3.34; Si -3.04 -5.62 -6.75; Si -0.64 -2.74 -8.89; N 4.62 5.58 5.92; N -3.48 -6.37 5.91; N 4.26 -1.10 8.29; N -3.20 -2.99 8.35; N -4.48 -0.41 8.29; Si -2.99 1.34 -8.87; N 2.67 -3.55 8.37; N 1.50 4.09 8.44; Si -3.12 -1.48 -8.86; N -1.34 4.37 8.40; Ti -5.45 -4.21 -6.76; Ti 1.72 4.07 -8.77; Ti 6.13 6.30 4.61; Ti 4.13 -0.03 -9.05; Si -1.62 0.58 9.89; N 5.76 1.28 8.18; Si 4.09 2.70 -8.83; Si 1.06 -0.38 10.04; Ti 1.68 -4.22 -9.03; N -6.43 -7.86 0.54; Ti -6.58 -6.20 -4.75; Si 4.10 -2.71 -8.96; Ti 0.84 2.19 9.96; Ti -1.63 -2.06 9.90; N -2.08 -5.57 8.34; Ti -3.08 4.05 -8.98; Ti -3.04 -4.22 -8.96; Ti 3.12 -1.98 9.72; Si 3.99 6.82 -6.78; Ti -6.23 -4.49 7.04; Ti 6.01 4.65 7.14; Si -0.70 -5.66 -8.73; Si -0.70 5.42 -8.89; Ti -5.44 -0.03 -8.92; Si 3.12 1.05 9.97; Si -6.71 -7.61 -2.71; N -6.33 -6.17 5.82; N 4.50 3.91 8.81; Si -1.45 3.42 9.97; Si 0.30 -3.71 10.03; Si -5.40 -2.77 -8.83; Si -3.96 -0.64 10.00; Ti -3.84 2.08 9.91; Si 6.44 5.51 -6.75; N 3.26 6.53 8.22; N -4.96 -5.35 8.36; Si -5.38 -6.92 -6.87; Ti -6.46 -7.83 4.62; Si -3.90 -3.14 9.98; Si 0.97 4.74 10.07; Si 4.13 5.44 -8.86; Ti 4.71 7.27 7.09; Si 3.28 3.44 10.17; Si 3.10 -4.67 9.73; Ti -4.98 -7.10 7.14; Si -1.54 -5.26 10.03; Ti 5.60 2.11 9.94; N 6.24 7.95 5.85; Si -5.43 -5.59 -9.01; Ti -3.83 -6.31 9.75; Ti 3.12 6.22 10.11; N 6.09 6.29 8.78; Si 5.54 4.95 9.94; Si -6.29 -4.97 9.64; Si 6.40 6.82 -8.93; N -6.46 -7.86 8.26; Si -6.37 -7.50 9.98"}, "run_times": ["relaxations with the learned potential PET-MAD, which propose the guest's sites, 3 runs (96 to 253 atoms): 85 to 1,047 s each on 16 vCPUs (AMD EPYC, Intel Xeon).", "r²SCAN relaxation, 2 runs (96 atoms): 71 to 199 s each on 8 vCPUs (AMD EPYC).", "r²SCAN single point, with a search for lower electronic states, in the DFT code, 2 runs (96 atoms): 318 to 436 s each on 8 vCPUs (AMD EPYC).", "PBEsol stresses of the perfect crystal, for its lattice, in the DFT code (6 atoms): 76 s on 16 vCPUs (AMD EPYC).", "PBEsol single point, with a search for lower electronic states, in the DFT code, 2 runs (96 atoms): 182 to 212 s each on 8 vCPUs (AMD EPYC).", "RPBE stresses of the perfect crystal, for its lattice, in the DFT code (6 atoms): 59 s on 16 vCPUs (AMD EPYC).", "RPBE single point, with a search for lower electronic states, in the DFT code, 2 runs (96 atoms): 148 to 231 s each on 8 vCPUs (AMD EPYC).", "r²SCAN relaxation, 15 runs (253 atoms): 18 to 82 s each on one H100.", "r²SCAN relaxation, 4 runs (253 atoms): 1,270 to 3,444 s each on 16 vCPUs (Intel Xeon).", "r²SCAN single point, with a search for lower electronic states, in the DFT code, 8 runs (253 atoms): 722 to 1,075 s each on 32 vCPUs (AMD EPYC, Intel Xeon).", "PBEsol single point, with a search for lower electronic states, in the DFT code, 2 runs (253 atoms): 487 to 901 s each on 32 vCPUs (AMD EPYC, Intel Xeon).", "RPBE single point, with a search for lower electronic states, in the DFT code, 2 runs (253 atoms): 498 to 505 s each on 32 vCPUs (AMD EPYC).", "r²SCAN single point, with a search for lower electronic states, in the DFT code, in which at least one calculation stopped for want of memory (253 atoms): 2,854 s on 32 vCPUs (Intel Xeon).", "r²SCAN single point, with a search for lower electronic states, in the DFT code, 4 runs (253 atoms): 154 to 175 s each on one H100.", "PBEsol single point, with a search for lower electronic states, in the DFT code, 4 runs (253 atoms): 50 to 71 s each on one H100.", "RPBE single point, with a search for lower electronic states, in the DFT code, 4 runs (253 atoms): 57 to 83 s each on one H100."]}